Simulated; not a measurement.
{"formula": "AuSbO3", "space_group": "C2/m", "property": "band gap", "method": {"name": "HSE06, without phonons or spin–orbit coupling, but for the values that name the coupling", "program": "dft", "known_error": "In our tests on 31 oxides and halides of Zn, Cd, Ga, In, Ge, Sn or Sb, HSE06's gap was nearly always narrower than the measured one, by 0.55 eV on average."}, "notes": ["The change that spin–orbit coupling makes to the gap is from HSE06 made self-consistent with it."], "caution": "Some of these results are doubtful; see the notes after them.", "values": {"band_gap_eV": 0.51, "gap_type": "direct", "valence_top_at": "Γ", "conduction_bottom_at": "Γ", "least_direct_gap_eV": 0.51, "band_gap_with_spin_orbit_eV": 0.44, "least_direct_gap_with_spin_orbit_eV": 0.44}, "structure": {"cell": {"a": 5.394, "b": 9.218, "c": 6.471, "beta": 105.76}, "sites": [["Au", "4g", 0, 0.1813, 0], ["Sb", "4h", 0, 0.34, 0.5], ["O", "4i", 0.4458, 0, 0.6832], ["O", "8j", 0.1294, 0.1893, 0.329]], "relaxed_in": "r²SCAN", "starting_structure": "a calculated one from the Open Quantum Materials Database"}, "ground_state": {"method": "r²SCAN", "program": "dft", "energy_above_hull_meV_per_atom": 40, "band_gap_eV": 0.0, "band_gap_with_spin_orbit_eV": 0.0, "magnetic_order": "none"}, "notes_on_the_results": {"notes": ["The structure was relaxed as a metal's, since r²SCAN leaves it no gap.", "In so narrow a gap the coupling may have inverted the bands, which this calculation doesn't check.", "The remaining notes are on the crystal's structure and ground state.", "The ground state's bands, in r²SCAN, touch or overlap only slightly, and that functional can close a real gap."]}, "run_times": {"this_property": ["HSE06 single point with band energies, 4 runs (10 atoms): from 17 s (100 k-points, bands at 4 k-points) to 34 s (100 k-points, bands at 5 k-points) on 16 vCPUs, summing to 89 s.", "HSE06+SOC single point with band energies, 2 runs (10 atoms, 63 k-points): 2.4 min (bands at 2 k-points) and 2.9 min (bands at 5 k-points) on 16 vCPUs (Intel Xeon).", "Together these used 1.8 vCPU-hours."]}}